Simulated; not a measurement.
{"formula": "Ba2IrPdZn6", "space_group": "Fm-3m", "property": "relaxed structure and formation energy", "method": {"name": "r²SCAN", "program": "dft", "known_error": "On alloys and other crystals with few anions or none in our tests, it missed measured formation enthalpies by 0.05 eV per atom and volumes by 1.5% on average. Its competing phases and elements may have used any of our builds. Put on one zero, their energies agreed within 0.13 meV per atom in nine of ten, but about one magnetic run in fifty ended in another state."}, "notes": ["A learned potential took the relaxation's first steps, and DFT finished it. No distortion of lower symmetry was looked for, except any that an order of spins or orbitals brings, so the crystal may be unstable against one.", "The values with spin–orbit coupling rest on a further run, with no atom moved. All the others leave it out.", "The hull is built from a list of measured and predicted phases of these elements, in the same method. Most of those were relaxed by a learned potential and then loosely by DFT, which in a few left the potential's cell as it was.", "In our tests the cohesive energies of 22 transition metals missed by 0.4 eV per atom on average, and a compound carries its elements' errors in proportion.", "The states at the Fermi level are averaged over about 0.1 eV.", "Our list of phases has no other structure of this formula, so none was compared."], "structure": {"cell": {"a": 9.757}, "sites": [["Ba", "8c", 0.25, 0.25, 0.25], ["Ir", "4a", 0, 0, 0], ["Pd", "4b", 0.5, 0.5, 0.5], ["Zn", "24e", 0.2491, 0, 0]], "relaxed_in": "r²SCAN", "before_relaxation": {"source": "a calculated one from the Alexandria database", "space_group": "Fm-3m", "cell": {"a": 9.87}, "sites": [["Ba", "8c", 0.25, 0.25, 0.25], ["Ir", "4a", 0, 0, 0], ["Pd", "4b", 0.5, 0.5, 0.5], ["Zn", "24e", 0.2491, 0, 0]]}}, "values": {"formation_energy_eV_per_atom": -0.383, "energy_above_hull_meV_per_atom": 26, "cohesive_energy_eV_per_atom": 2.8, "band_gap_eV": 0.0, "states_at_fermi_level_per_eV_per_atom": 0.22, "unenhanced_sommerfeld_coefficient_mJ_per_K2_per_mol_of_atoms": 0.52, "density_g_per_cm3": 6.91, "volume_Å3_per_atom": 23.22, "magnetic_order": "none", "formation_energy_with_spin_orbit_eV_per_atom": -0.38, "band_gap_with_spin_orbit_eV": 0.0, "states_at_fermi_level_with_spin_orbit_per_eV_per_atom": 0.23, "dimensions_of_bonding": 3, "is_polar": false, "nearest_neighbours_Å": {"Ir–Zn": 2.43, "Pd–Zn": 2.45, "Ba–Zn": 3.45}, "neighbours": {"Ba": "12 Zn at 3.45 Å [cuboctahedron]", "Ir": "6 Zn at 2.43 Å [octahedron]", "Pd": "6 Zn at 2.45 Å [octahedron]", "Zn": "1 Ir at 2.43 Å, 1 Pd at 2.45 Å (Ir–Zn–Pd 180°), 8 Zn (4 at 3.44 and 4 at 3.46 Å) and 4 Ba at 3.45 Å"}, "lowest_mixture_of_other_formulas": [{"formula": "BaIrZn3", "space_group": "Imma", "share_of_atoms": 0.5, "formation_energy_eV_per_atom": -0.393, "structure_is_from": "OQMD"}, {"formula": "BaPdZn2", "space_group": "Cmcm", "share_of_atoms": 0.2, "formation_energy_eV_per_atom": -0.471, "structure_is_from": "OQMD"}, {"formula": "BaZn5", "space_group": "Cmcm", "share_of_atoms": 0.15, "formation_energy_eV_per_atom": -0.26, "structure_is_from": "the Materials Project"}, {"formula": "BaPd2Zn3", "space_group": "Cmcm", "share_of_atoms": 0.15, "formation_energy_eV_per_atom": -0.529, "structure_is_from": "OQMD"}], "energy_above_that_mixture_meV_per_atom": 26}, "notes_on_the_results": {"notes": ["The formation energy is relative to bcc Ba, fcc Ir, fcc Pd (ferromagnetic in r²SCAN, unlike the real metal; the moments lower that metal by about 10 meV per Pd atom) and hcp Zn.", "No lower state came from starting with parallel spins."]}, "run_times": {"relaxation_and_ground_state": ["The learned potential PET-MAD, first guess at the structure, which DFT may not use (10 atoms): 14 s on 4 vCPUs (AMD EPYC).", "r²SCAN single point, 5 runs (10 atoms): from 5 s (5×5×5 k-mesh, spin-polarised, light settings) to 12 s (7×7×7 k-mesh) on 4 vCPUs (AMD EPYC), summing to 43 s.", "r²SCAN relaxation (10 atoms, 6×6×6 k-mesh, 5 steps): 13 s on 4 vCPUs (AMD EPYC).", "r²SCAN single point with band energies (10 atoms, 6×6×6 k-mesh, bands at 45 k-points): 18 s on 4 vCPUs (AMD EPYC).", "r²SCAN single point with density of states (10 atoms, 5×5×5 k-mesh, 10×10×10 k-mesh for the density of states): 19 s on 4 vCPUs (AMD EPYC).", "r²SCAN+SOC single point with density of states (10 atoms, 5×5×5 k-mesh, 10×10×10 k-mesh for the density of states): 15 s on 16 vCPUs (AMD EPYC).", "Together these used 11 vCPU-minutes."]}}